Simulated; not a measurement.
{"formula": "GeSe", "space_group": "R-3m", "property": "one free layer's structure and bands, and the energy to peel it off the crystal", "method": {"name": "r²SCAN+rVV10, with HSE06 for the gap that is marked so", "program": "dft", "known_error": "In our tests its exfoliation energies lay within the wide scatter of measurements for three crystals and 35% under the one measurement for a fourth, the gaps of 11 monolayers were on average a fifth narrower than tunnelling spectra give on a substrate (which itself narrows them), and the ionisation energies of three dichalcogenides were within 0.15 eV of the usual values on a substrate, so that with the narrow gaps their affinities came out 0.4 to 0.6 eV too large, while wide-gap BN's ionisation energy was 1.5 eV too small. Those tests were all without HSE06."}, "notes": ["Energies are for each Å² that the layer has in the crystal.", "The layer is polar, so its ionisation energies and affinities are for its lower face and then its upper one, by the heights in its structure.", "The layer's values leave out spin–orbit coupling.", "The layer was relaxed with about 14 Å of vacuum between its images, keeping its symmetry, and wasn't tested for distortions or unstable vibrations. Its cell is converged to about 0.3% by its stress, with any steps made between relaxations in fixed cells.", "The space group and the ground state are the bulk crystal's, as are the sizes of the errors in the later notes, though their warnings about the method hold for the layer too."], "caution": "Some of these results are doubtful; see the notes after them.", "values": {"exfoliation_energy_meV_per_Å2": 28.1, "exfoliation_energy_meV_per_atom": 172, "exfoliation_energy_from_a_better_stacking_meV_per_Å2": 28.2, "layer_band_gap_eV": 2.63, "layer_gap_is_direct": false, "layer_least_direct_gap_eV": 2.84, "layer_valence_top_at": "a point 0.4 of the way from Γ to K", "layer_conduction_bottom_at": "a point 0.7 of the way from Γ to M", "layer_band_gap_hse06_eV": 3.03, "layer_ionisation_energy_eV": [6.29, 5.99], "layer_electron_affinity_eV": [3.66, 3.36], "layer_step_in_vacuum_level_eV": 0.3, "layer_magnetic_order": "none", "layer_thickness_between_outermost_nuclei_Å": 1.43, "layer_strain_when_freed_percent": -4.0, "layer_spacing_in_the_crystal_Å": 3.88, "shortest_contact_between_layers_Å": 2.9}, "structure": {"free_layer": {"layer_group_in_its_standard_setting": "p3m1", "cell": {"a": 3.609, "b": 3.609, "gamma": 120.0}, "columns": ["element", "x", "y", "height_Å"], "atoms": [["Ge", 0.0, 0.0, 0.716], ["Se", 0.3333, 0.6667, -0.716]], "relaxed_in": "r²SCAN+rVV10"}, "bulk_crystal": {"cell": {"a": 3.757, "c": 23.292}, "sites": [["Ge", "6c", 0, 0, 0.1252], ["Se", "6c", 0, 0, 0.4012]], "relaxed_in": "r²SCAN+rVV10", "starting_structure": "a calculated one from the Alexandria database"}}, "ground_state": {"method": "r²SCAN+rVV10", "program": "dft", "energy_above_hull_meV_per_atom": 0, "magnetic_order": "none"}, "notes_on_the_results": {"notes": ["By an estimate from runs of rigid layers, the crystal would gain 0.1 meV/Å² by sliding its layers to another stacking.", "Where the edges lie is less sure than the gap, since other valleys may come close.", "In HSE06, by the DFT code, at the same positions and without spin–orbit coupling or a dipole correction, the layer's gap is 3.03 eV, indirect by 0.23 eV. The crystal's gap in HSE06 is 0.23 eV.", "The shortest contact between the crystal's layers is Ge–Ge, which may be partly a chemical bond, unlike those in the van der Waals crystals of our tests.", "The remaining notes are on the crystal's structure and ground state.", "In r²SCAN+rVV10, a gap as narrow as this crystal's is often half the real one, or less."]}, "run_times": {"this_property": ["r²SCAN+rVV10 single point, 12 runs: from 5 s (2 atoms, 49 k-points, cell with vacuum) to 12 s (4 atoms, 320 k-points) on 4 vCPUs (AMD EPYC), summing to 1.9 min.", "r²SCAN+rVV10 relaxation in a fixed cell, 4 runs (2 atoms, 64 k-points, cell with vacuum): from 7 s (4 steps) to 8 s (5 steps) on 4 vCPUs (AMD EPYC), summing to 31 s.", "r²SCAN+rVV10 single point with band energies, 3 runs (2 atoms, 49 k-points, cell with vacuum): from 9 s (bands at 57 k-points) to 11 s (bands at 82 k-points) on 4 vCPUs (AMD EPYC), summing to 31 s.", "HSE06 single point with band energies, 3 runs: from 12 s (4 atoms, 196 k-points, bands at 3 k-points) to 16 s (2 atoms, 98 k-points, bands at 6 k-points, cell with vacuum) on 16 vCPUs (AMD EPYC), summing to 43 s.", "Together these used 23 vCPU-minutes."]}}